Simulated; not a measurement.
{"formula": "CsAu(N3)4", "space_group": "C2/c", "property": "band gap", "method": {"name": "HSE06, without phonons or spin–orbit coupling, but for the values that name the coupling", "program": "dft", "known_error": "In our tests on 150 semiconductors to which it gave 1 to 4 eV, HSE06 missed the measured gap by 0.3 eV on average, and was up to about 1 eV too narrow in ionic ones."}, "notes": ["HSE06's band edges were sought on its k-mesh, at points where the ground state's bands lie at or near their edges, and where its own levels pointed to a narrower gap. So a place that symmetry doesn't fix is usually taken from those bands, and is only rough.", "The change that spin–orbit coupling makes to the gap is from HSE06 made self-consistent with it.", "Coordinates of k are in the reciprocal axes of the conventional cell.", "The remaining notes are on the crystal's structure and ground state.", "r²SCAN makes azides too stable beside N₂. So an azide can seem stable though the real one would release energy by giving off N₂."], "structure": {"cell": {"a": 10.355, "b": 11.045, "c": 8.45, "beta": 92.92}, "sites": [["Cs", "4e", 0, 0.0808, 0.25], ["Au", "4e", 0, 0.4895, 0.25], ["N", "8f", 0.0924, 0.1884, 0.6035], ["N", "8f", 0.1055, 0.2881, 0.6384], ["N", "8f", 0.1147, 0.3505, 0.175], ["N", "8f", 0.1328, 0.3917, 0.6714], ["N", "8f", 0.202, 0.1024, 0.9661], ["N", "8f", 0.2079, 0.3781, 0.1028]], "relaxed_in": "r²SCAN", "starting_structure": "a calculated one from the Materials Project"}, "values": {"band_gap_eV": 2.65, "gap_type": "indirect", "valence_top_at": "zone-boundary point k = (0, 1, 0)", "conduction_bottom_at": "Γ", "least_direct_gap_eV": 2.73, "least_direct_gap_at": "near k = (0.34, 0.32, 0.32)", "band_gap_with_spin_orbit_eV": 2.67, "least_direct_gap_with_spin_orbit_eV": 2.76}, "ground_state": {"method": "r²SCAN", "program": "dft", "energy_above_hull_meV_per_atom": 561, "band_gap_eV": 1.76, "band_gap_with_spin_orbit_eV": 1.76, "magnetic_order": "none"}, "run_times": {"this_property": ["HSE06 single point with band energies, 2 runs (28 atoms): 15 s (8 k-points, bands at 1 k-point) and 32 s (3×3×3 k-mesh, bands at 6 k-points) on 16 vCPUs (AMD EPYC).", "HSE06+SOC single point with band energies (28 atoms, 8 k-points, bands at 1 k-point): 61 s on 32 vCPUs (AMD EPYC).", "Together these used 45 vCPU-minutes."]}}